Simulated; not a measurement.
{"formula": "ZnSiAsP", "space_group": "I2_12_12_1", "property": "Seebeck coefficient against doping and temperature", "of": {"carriers": "electrons"}, "method": {"name": "Boltzmann equation at a constant relaxation time, on HSE06's bands with spin–orbit coupling, as our own script fitted them to its levels and r²SCAN's", "program": "The DFT code and BoltzTraP2 26.3.1"}, "notes": ["BoltzTraP2 interpolated the bands from 476 k-points that symmetry leaves distinct, and misses further points near the edges by about 1 meV.", "Each mass is that of one parabolic band with as many electrons and the same conductivity or Seebeck coefficient.", "The values without an axis are for grains of all orientations side by side.", "While one sign of carrier conducts, the coefficient depends on how the relaxation time changes with energy, and not on its length. The second set of values has scattering in proportion to the density of states, which in doped crystals missed measurements by more, nearly always falling short, and sometimes had the wrong sign.", "Doping only moves the Fermi level in the static crystal's bands, which is crude at 10²¹ per cm³. Phonon drag and polarons are left out, and whether the crystal can be so doped or so heated isn't calculated.", "The remaining notes are on the crystal's structure and ground state.", "The gap in r²SCAN is typically 20 to 30% too narrow, by our tests."], "caution": "Some of these results are doubtful; see the notes after them.", "structure": {"cell": {"a": 5.471, "b": 5.509, "c": 10.694}, "sites": [["Zn", "4c", 0, 0.25, 0.1175], ["Si", "4c", 0, 0.25, 0.6213], ["As", "4a", 0.26, 0, 0.25], ["P", "4b", 0.25, 0.5197, 0]], "relaxed_in": "r²SCAN", "starting_structure": "a calculated one from the Materials Project"}, "values": {"net_doping_per_cm3": [1e+18, 1e+19, 1e+20, 1e+21], "seebeck_coefficient_microvolt_per_K": {"300 K": [-448, -256, -104, -31], "600 K": [-554, -358, -178, -62], "900 K": [-617, -419, -231, -94]}, "seebeck_coefficient_with_scattering_by_density_of_states_microvolt_per_K": {"300 K": [-385, -197, -60, -4], "600 K": [-486, -291, -122, -16], "900 K": [-546, -350, -166, -33]}, "seebeck_coefficient_by_axis_microvolt_per_K": {"a": {"300 K": [-485, -297, -139, -35], "600 K": [-600, -403, -212, -70], "900 K": [-655, -457, -262, -107]}, "b": {"300 K": [-443, -251, -97, -35], "600 K": [-545, -349, -171, -68], "900 K": [-611, -414, -228, -102]}, "c": {"300 K": [-443, -250, -96, -24], "600 K": [-542, -346, -166, -48], "900 K": [-601, -404, -216, -76]}}, "conductivity_over_relaxation_time_1e18_per_ohm_m_s": {"300 K": [0.07, 0.69, 6.4, 54], "600 K": [0.065, 0.64, 6.2, 53], "900 K": [0.061, 0.61, 5.9, 52]}, "conductivity_over_relaxation_time_by_axis_1e18_per_ohm_m_s": {"a": {"300 K": [0.027, 0.27, 3.6, 49], "600 K": [0.036, 0.36, 4.1, 49], "900 K": [0.041, 0.42, 4.4, 49]}, "b": {"300 K": [0.078, 0.76, 6.7, 52], "600 K": [0.068, 0.67, 6.2, 52], "900 K": [0.062, 0.62, 5.9, 52]}, "c": {"300 K": [0.11, 1.0, 8.9, 60], "600 K": [0.09, 0.89, 8.2, 58], "900 K": [0.08, 0.79, 7.5, 55]}}, "undoped_seebeck_coefficient_microvolt_per_K": {"900 K": -86}, "undoped_seebeck_coefficient_with_scattering_by_density_of_states_microvolt_per_K": {"900 K": -292}, "undoped_seebeck_coefficient_by_axis_microvolt_per_K": {"a": {"900 K": 141}, "b": {"900 K": -123}, "c": {"900 K": -210}}, "undoped_conductivity_over_relaxation_time_1e18_per_ohm_m_s": {"900 K": 0.00012}, "undoped_conductivity_over_relaxation_time_by_axis_1e18_per_ohm_m_s": {"a": {"900 K": 0.0001}, "b": {"900 K": 0.00012}, "c": {"900 K": 0.00015}}, "undoped_carriers_of_each_sign_per_cm3": {"900 K": 1100000000000000.0}, "fermi_level_above_the_conduction_band_bottom_eV": {"300 K": [-0.07, 0.0, 0.1, 0.39], "600 K": [-0.2, -0.07, 0.07, 0.38], "900 K": [-0.35, -0.17, 0.03, 0.36]}, "conductivity_mass_in_electron_masses": {"300 K": [0.4, 0.41, 0.44, 0.52], "600 K": [0.44, 0.44, 0.46, 0.53], "900 K": [0.46, 0.46, 0.47, 0.54]}, "seebeck_mass_in_electron_masses": {"300 K": [0.7, 0.72, 0.82, 1.0], "600 K": [0.8, 0.81, 0.85, 1.0], "900 K": [0.87, 0.87, 0.9, 1.1]}, "highest_power_factor_over_relaxation_time_1e10_W_per_m_K2_s": {"300 K": 7.0, "600 K": 21, "900 K": 46}, "doping_at_that_power_factor_per_cm3": {"300 K": 1e+20, "600 K": 2e+20, "900 K": 1e+21}, "seebeck_coefficient_at_that_power_factor_microvolt_per_K": {"300 K": -99, "600 K": -122, "900 K": -94}, "with_a_coefficient_of_at_least_100_microvolt_per_K": {"highest_power_factor_over_relaxation_time_1e10_W_per_m_K2_s": {"300 K": 7.0, "900 K": 45}, "doping_at_that_power_factor_per_cm3": {"300 K": 1e+20, "900 K": 8e+20}, "seebeck_coefficient_at_that_power_factor_microvolt_per_K": {"300 K": -101, "900 K": -101}}, "gap_of_these_bands_eV": 1.77}, "ground_state": {"method": "r²SCAN", "program": "dft", "energy_above_hull_meV_per_atom": 8, "magnetic_order": "none"}, "notes_on_the_results": {"notes": ["The bands are r²SCAN's, corrected by a fit to HSE06's own levels at 57 k-points. Near the edges the fit misses a point that is left out of it by about 3 meV, on average.", "The bands have a gap of 1.77 eV, against a gap of 1.38 eV in r²SCAN with spin–orbit coupling.", "Within 0.3 eV of their bottom, the conduction bands have minima at a point near k = (0.1, 0, 0.99) (2 valleys) and at Γ (one valley, 0.06 eV higher). Here k is in the reciprocal axes of the conventional cell. Valleys with a barrier of under 15 meV between them count as one.", "The undoped values hang on the gap, and the coefficient above all on the assumption that electrons and holes have the same relaxation time. At 900 K they hold only for a perfect crystal, since a real one's defects can outnumber so few carriers. At 900 K the coefficient can be tens of μV/K off, since the sums count no state over 18 kT from the Fermi level. At 300 and 600 K the gap is too wide for the sums to give them.", "The highest power factor is sought among the dopings of 10¹⁷ to 10²¹ per cm³ that give the coefficient the carriers' own sign, and leave the Fermi level within 0.5 eV of the gap. At 900 K it is still rising at one of those limits. At 300 and 900 K its coefficient is under 100 μV/K in size, so the carriers' own conduction of heat would leave a poor thermoelectric."], "on_the_method": {"known_error": "In our only tests with gaps over 1 eV in r²SCAN, on three oxides and TiCoSb, whose gaps reach 2.2 eV, it fell short of all 14 measured coefficients, typically by a third."}}, "run_times": {"this_property": ["r²SCAN+SOC single point with band energies, 6 runs (8 atoms, 72 k-points): from 14 s (bands at 22 k-points) to 36 s (bands at 128 k-points) on 16 vCPUs, summing to 2.6 min.", "r²SCAN+SOC single point with band energies, 3 runs (8 atoms, 72 k-points): from 19 s (bands at 4 k-points) to 31 s (bands at 11 k-points) on 4 vCPUs (AMD EPYC), summing to 72 s.", "Gaussian-process model of a hybrid's correction to the bands, 3 runs: 2 s each on 4 vCPUs (AMD EPYC), summing to 6 s.", "HSE06+SOC single point with band energies, 2 runs (8 atoms, 32 k-points, light settings): 2.9 min (bands at 20 k-points) and 3.5 min (bands at 26 k-points) on 16 vCPUs (AMD EPYC).", "BoltzTraP2, band interpolation and Boltzmann transport (8 atoms, 16 bands, 476 irreducible k-points): 22 s on 4 vCPUs (AMD EPYC).", "BoltzTraP2, band interpolation and search for valleys (8 atoms, 16 bands, 476 irreducible k-points): 19 s on 4 vCPUs (AMD EPYC).", "Together these used 2.5 vCPU-hours."]}}